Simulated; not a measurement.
{"formula": "ZrCr2", "space_group": "I4_1/amd", "property": "the elastic constants, and the bulk, shear and Young's moduli, in a hybrid", "method": {"name": "small strains in a hybrid, starting from the crystal as relaxed in PBE0", "program": "dft", "run_in": "PBE0", "in_general": "The crystal is strained slightly along each independent direction, in the hybrid that relaxed it and its own magnetic order. Each cell's atoms are relaxed on a coarse k-mesh, and r²SCAN's change of stress on a fine one corrects for that, except in a magnetic or correlated insulator, or where a strain nearly closes r²SCAN's gap. The moduli are Hill's means at 0 K. The DFT code relaxes the crystal and each strained cell's atoms, and gives the stresses. Our own scripts combine them and fit the constants.", "caveats": ["Those differ slightly, which adds to the error of any difference between the runs, and can by itself fail a check."]}, "caution": "Some of these results are doubtful; see the notes after them.", "values": {"bulk_modulus_in_GPa": null, "shear_modulus_in_GPa": null, "Young's_modulus_in_GPa": null}, "structure": {"origin_choice": 2, "cell": {"a": 5.514, "c": 7.115}, "sites": [["Zr", "4a", 0, 0.75, 0.125], ["Cr", "8d", 0, 0, 0.5]], "relaxed_in": "PBE0", "starting_structure": "a measured one from the Crystallography Open Database"}, "notes_on_the_results": {"notes": ["There are no reliable elastic constants in PBE0. A strained cell lies 5.3 meV per atom lower than it would if its stress were linear in the strain, so the stresses give no reliable elastic constants. That can happen where a strain lets an open shell's orbitals or spins settle into another state, or where the crystal is near an instability.", "A linear fit to the stresses all the same gives, in GPa, C₁₁ = 88.6, C₁₂ = 143, C₁₃ = 41.7, C₃₃ = 152, C₄₄ = 30.4, C₆₆ = 31.0 (atoms relaxed under strains of about 2%, x along a and y in the plane of a and b, averaged over magnetic domains). By those the crystal would be mechanically unstable. These numbers may be far off, and don't count as results."]}, "run_times": {"this_calculation": ["r²SCAN relaxation in a fixed cell for the elastic constants, 7 runs (6 atoms, 13×13×13 k-mesh, spin-polarised, 3 steps): 1.8 to 3.1 min each on 16 vCPUs, summing to 16 min.", "PBE0 relaxation in a fixed cell for the elastic constants, 7 runs (6 atoms, 5×5×5 k-mesh, spin-polarised): from 3.1 min (3 steps) to 12 min (5 steps) on 16 vCPUs, summing to 41 min.", "r²SCAN single point for the elastic constants, 13 runs (6 atoms, spin-polarised): from 10 s (5×5×5 k-mesh) to 22 s (6×6×6 k-mesh) on 4 vCPUs (Intel Xeon), summing to 3.6 min.", "r²SCAN single point for the elastic constants, 7 runs (6 atoms, 13×13×13 k-mesh, spin-polarised): 24 s to 2.4 min each on 16 vCPUs, summing to 8.8 min.", "PBE0 single point for the elastic constants, 6 runs (6 atoms, 6×6×6 k-mesh, spin-polarised): 2.9 to 10 min each on 16 vCPUs, summing to 34 min.", "Together these used 27 vCPU-hours."]}}